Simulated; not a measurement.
{"formula": "Cs8Sb2Po", "space_group": "Immm", "property": "Mössbauer parameters", "of": {"nucleus": "121Sb"}, "method": {"name": "r²SCAN+rVV10", "program": "dft", "known_error": "In our tests its isomer shifts missed 16 measured ones by 0.5 mm/s on average, and its quadrupole couplings missed 83 measured ones of various elements, three of them Sb's, by 10% in the median."}, "notes": ["The parameters are for atoms at rest. Velocities are for the γ ray of 37.13 keV. The coupling is eQVzz, for the ground level's tabulated quadrupole moment Q of −543 mb (Stone, IAEA, INDC(NDS)-0833, 2021).", "The isomer shift is against InSb, from the density at the nucleus by a straight line that is fitted to the measured shifts of 16 sites. In our tests that line put InSb itself at +0.47 mm/s, and not at zero. How well it ranks similar crystals hasn't been tested.", "Spin–orbit coupling is left out, which can move the gradients at and beside Sb and Po. In our tests it moved some heavy elements' by next to nothing, and Bi's in Bi₂Se₃ by over half.", "The remaining notes are on the crystal's structure and ground state.", "Nearly all the compounds of Po from which the hull is built are copies of like elements' compounds, so a missing competing phase is likelier than usual.", "Without spin–orbit coupling, a narrow gap in r²SCAN+rVV10 of a compound of Sb, Te, Hg or Tl can be too wide as well as too narrow."], "structure": {"cell": {"a": 6.309, "b": 9.279, "c": 18.991}, "sites": [["Cs", "4g", 0, 0.2824, 0], ["Cs", "4i", 0, 0, 0.1741], ["Cs", "8l", 0, 0.2308, 0.345], ["Sb", "4j", 0.5, 0, 0.3179], ["Po", "2b", 0, 0.5, 0.5]], "relaxed_in": "r²SCAN+rVV10", "starting_structure": "a guess, made by putting other elements into another crystal's structure, with its cell estimated from like compounds, by learned potentials and a fit to DFT's volumes"}, "values": {"sites": {"Sb": {"isomer_shift_mm_per_s": 0.79, "quadrupole_coupling_mm_per_s": 2.36, "Vzz_1e21_V_per_m2": -5.38, "asymmetry": 0.07, "Vzz_axis": "along a"}}}, "ground_state": {"method": "r²SCAN+rVV10", "program": "dft", "energy_above_hull_meV_per_atom": 3, "magnetic_order": "none"}, "notes_on_the_results": {"notes": ["By Löwdin's projections, Sb's valence shell holds 1.61 s and 3.91 p electrons, of which the p orbital along the axis of Vzz holds 1.31 electrons, and the two across it 1.30 each on average. These counts move charge from anions to cations, so they compare only between sites with like neighbours, and to about 0.03 electron. In our tests an imbalance of under 0.2 electron followed the gradient poorly. In a few test crystals an s electron was worth about −19 mm/s of shift, and a p electron +1."]}, "run_times": {"this_property": ["r²SCAN+rVV10 single point with electric field gradients (11 atoms, 64 k-points): 72 s on 4 vCPUs (Intel Xeon).", "r²SCAN+rVV10 single point (11 atoms, 64 k-points): 1.8 min on 4 vCPUs (Intel Xeon).", "Together these used 12 vCPU-minutes."]}}